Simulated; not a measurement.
{"formula": "BaWS4", "space_group": "I4_1/a", "property": "refractive index and optical absorption", "method": {"name": "r²SCAN+rVV10 by independent particles, moved to HSE06's gap, without excitons, local fields, phonons or spin–orbit coupling", "program": "dft", "known_error": "In our tests on 54 crystals with direct gaps over 1.2 eV, it missed the refractive index measured below the gap by 3% on average, while Abbe numbers were about a quarter too high, and absorption near the edge was often only half the measured."}, "notes": ["If p, d or f levels of W form a band edge, spin–orbit coupling mixes them, which can brighten a weak or forbidden transition, though not one that parity forbids, and can shrink the spread between polarisations.", "The onsets share the error of HSE06's gap. In our tests on 150 semiconductors to which it gave 1 to 4 eV, HSE06 missed the measured gap by 0.3 eV on average, and was up to about 1 eV too narrow in ionic ones.", "Coordinates of k are in the reciprocal axes of the conventional cell.", "The remaining notes are on the crystal's structure and ground state.", "The gap in r²SCAN+rVV10 is typically 20 to 30% too narrow, by our tests."], "structure": {"origin_choice": 2, "cell": {"a": 6.47, "c": 16.149}, "sites": [["Ba", "4a", 0, 0.25, 0.125], ["W", "4b", 0, 0.25, 0.625], ["S", "16f", 0.1123, 0.0042, 0.2975]], "relaxed_in": "r²SCAN+rVV10", "starting_structure": "a calculated one from the Open Quantum Materials Database"}, "values": {"refractive_index_at_long_wavelengths": 2.49, "electronic_permittivity": 6.22, "refractive_index_at_589_nm": 2.82, "refractive_index_at_589_nm_by_polarisation": {"across c": 2.81, "along c": 2.84}, "birefringence_at_long_wavelengths": 0.028, "birefringence_at_589_nm": 0.023, "abbe_number": null, "onset_of_direct_absorption_at_1_per_μm_eV": 2.35, "onset_above_band_gap_eV": 0.08, "onset_of_direct_absorption_at_10_per_μm_eV": 2.8, "direct_absorption_at_589_nm_per_μm": 0, "efficiency_of_an_ideal_solar_cell_0.5_μm_thick_by_direct_absorption_percent": 14.5}, "ground_state": {"method": "r²SCAN+rVV10", "program": "dft", "energy_above_hull_meV_per_atom": 102, "magnetic_order": "none"}, "notes_on_the_results": {"notes": ["Every transition is moved up by 0.55 eV, which makes the least direct gap 2.34 eV, as in HSE06. The band gap in HSE06 is 2.27 eV, and without phonons nothing is absorbed between the two.", "The transition across r²SCAN+rVV10's least direct gap, at a point near k = (0.02, 0.09, 0), is weak: its Kane energy 2|p|²/m is 0.12 eV, as a mean over polarisations (0.00 across c and 0.37 along c). That is summed over the 2 transitions within about 0.03 eV of the lowest. The first transition at that point whose mean Kane energy is 1 eV or more lies 0.85 eV higher.", "Some polarisation reaches 1 per μm at 2.34 eV, and at 2.63 eV all of them do, a spread of 0.29 eV. By axis, it is first reached at 2.63 eV across c and 2.34 eV along c.", "Up to 9 eV, the mean ε₂, smoothed by 0.1 eV, has peaks of 7.1 at 3.1 eV, 7.5 at 4.4 eV, 5.0 at 5.9 eV and 6.7 at 7.2 eV.", "The mean index rises by 0.4267 from 656 to 486 nm, for an Abbe number of 4.3, which doesn't count, since the crystal absorbs at or near those wavelengths.", "Sunlight (AM1.5G) offers 9.4 mA/cm² above the band gap of 2.27 eV, of which a film 500 nm thick on a mirror, with no reflection at its front, absorbs 8.0 by direct transitions. With only the radiative loss of a perfect absorber with that gap, a film's efficiency would be 14.5%."]}, "run_times": {"this_property": ["HSE06 single point with band energies (12 atoms, 32 k-points, bands at 4 k-points): 14 s on 16 vCPUs (Intel Xeon).", "r²SCAN+rVV10 single point with independent-particle optics (12 atoms, 75 k-points, 129 bands, k·p interpolation between the k-points): 34 s on 4 vCPUs (AMD EPYC).", "r²SCAN+rVV10 single point with independent-particle optics (12 atoms, 75 k-points, 1 k-point for the optics, 43 empty bands): 23 s on 4 vCPUs (AMD EPYC).", "Together these used 7.5 vCPU-minutes."]}}